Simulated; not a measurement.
{"formula": "Mg7Si4O14(OH)2", "space_group": "C2", "property": "the elastic constants, and the bulk, shear and Young's moduli", "method": {"name": "small strains, starting from the crystal as relaxed in AM05", "program": "VASP 6.6.1", "run_in": "AM05", "as_run": ["VASP strained the relaxed crystal, in AM05."], "by_quantity": ["elastic constant C₁₁, elastic constant C₁₂, elastic constant C₁₃, elastic constant C₃₃, elastic constant C₄₄, elastic constant C₆₆: AM05; in the model cell's axes, which needn't be the real crystal's"], "in_general": "The cell is strained slightly along each independent direction, its atoms are relaxed, and the elastic constants are read from the stresses, in the ground state's own method and magnetic order. The moduli are Hill's means for a dense polycrystal at 0 K. They say how a perfect crystal gives at first, and nothing of when it yields or breaks. Our DFT code, VASP or ABINIT gives the forces and stresses, and our own scripts fit the constants to them. Outside our DFT code they also relax the atoms, and they correct VASP's stress for its cutoff.", "caveats": ["Real hydrous wadsleyite has its Mg vacancies mostly on one site, at random, with H on the O beside them. This is an ordered model of it."]}, "notes": ["VASP strained the relaxed crystal, in AM05."], "structure": {"cell": {"a": 10.255, "b": 11.649, "c": 5.69, "beta": 126.53}, "sites": [["Mg", "2a", 0, 0, 0], ["Mg", "2a", 0, 0.2682, 0], ["Mg", "2b", 0, -0.009, 0.5], ["Mg", "4c", 0.2211, 0.6336, 0.9802], ["Mg", "4c", 0.2266, 0.3776, -0.0543], ["H", "4c", 0.07, 0.1681, 0.4154], ["Si", "4c", 0.1376, 0.5049, 0.3814], ["Si", "4c", 0.1347, 0.7606, 0.39], ["O", "4c", 0.0109, 0.3999, 0.2516], ["O", "4c", 0.0043, 0.868, 0.2523], ["O", "4c", 0.0177, 0.1283, 0.7669], ["O", "4c", 0.035, 0.6324, 0.2873], ["O", "4c", 0.2492, 0.5066, 0.2591], ["O", "4c", 0.2515, 0.5085, 0.7439], ["O", "4c", 0.2437, 0.7531, 0.2687], ["O", "4c", 0.2478, 0.7594, 0.7516]], "relaxed_in": "AM05", "starting_structure": "a guess, made by putting two H in place of one Mg in eight in wadsleyite from the Crystallography Open Database"}, "values": {"bulk_modulus_in_GPa": 133, "shear_modulus_in_GPa": 86, "Young's_modulus_in_GPa": 213}, "notes_on_the_results": {"notes": ["Elastic constants in GPa (atoms relaxed under strains of about 1%, x along a and y in the plane of a and b): C₁₁ = 242, C₁₂ = 61.3, C₁₃ = 82.4, C₂₂ = 275, C₂₃ = 68.0, C₃₃ = 265, C₄₄ = 83.3, C₅₅ = 85.6, C₆₆ = 78.3, C₁₅ = −22.7, C₂₅ = 11.8, C₃₅ = −12.7, C₄₆ = 2.0.", "A polycrystal, by Hill's mean: bulk modulus 133 GPa, shear modulus 86.4 GPa, Young's modulus 213 GPa, Poisson's ratio 0.23."]}, "run_times": {"this_calculation": ["The learned potential PET-OMat, finite-difference Hessian to precondition DFT's relaxation, 9 runs (29 atoms): 17 to 40 s each on 4 vCPUs (AMD EPYC), summing to 4.6 min.", "VASP, AM05 relaxation in a fixed cell for the elastic constants, 9 runs (29 atoms, 72 k-points): from 3.4 min (2 steps) to 8.8 min (4 steps) on 32 vCPUs, summing to 47 min.", "Together these used 25 vCPU-hours."]}}